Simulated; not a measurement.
{"formula": "YNi4Ga2Al", "space_group": "R-3m", "property": "relaxed structure and formation energy", "method": {"name": "r²SCAN", "program": "dft", "known_error": "On alloys and other crystals with few anions or none in our tests, it missed measured formation enthalpies by 0.05 eV per atom and volumes by 1.5% on average. Its competing phases and elements may have used any of our builds. Put on one zero, their energies agreed within 0.13 meV per atom in nine of ten, but about one magnetic run in fifty ended in another state."}, "notes": ["A learned potential took the relaxation's first steps, and DFT finished it. No distortion of lower symmetry was looked for, except any that an order of spins or orbitals brings, so the crystal may be unstable against one.", "The hull is built from a list of measured and predicted phases of these elements, in the same method. Most of those were relaxed by a learned potential and then loosely by DFT, which in a few left the potential's cell as it was.", "In our tests the cohesive energies of 22 transition metals missed by 0.4 eV per atom on average, and a compound carries its elements' errors in proportion.", "The states at the Fermi level are averaged over about 0.1 eV.", "A label such as Ni1 counts that element's sites, in the structure's order.", "Our list of phases has no other structure of this formula, so none was compared."], "values": {"formation_energy_eV_per_atom": -0.506, "energy_above_hull_meV_per_atom": 88, "cohesive_energy_eV_per_atom": 4.51, "band_gap_eV": 0.0, "states_at_fermi_level_per_eV_per_atom": 0.37, "unenhanced_sommerfeld_coefficient_mJ_per_K2_per_mol_of_atoms": 0.88, "density_g_per_cm3": 7.16, "volume_Å3_per_atom": 14.2, "magnetic_order": "none", "dimensions_of_bonding": 3, "is_polar": false, "nearest_neighbours_Å": {"Ni–Al": 2.29, "Ni–Ga": 2.37, "Y–Ni": 2.92}, "neighbours": {"Y": "8 Ni (6 at 2.92 and 2 at 3.26 Å) and 6 Ga at 3.22 Å", "Ni1": "3 Al at 2.46 Å, 4 Ga (3 at 2.54 and 1 at 2.62 Å), 6 Ni (3 at 2.76 and 3 at 2.82 Å) and 1 Y at 3.26 Å", "Ni2": "1 Al at 2.29 Å, 3 Ga at 2.37 Å, 3 Ni at 2.76 Å and 3 Y at 2.92 Å", "Ga": "7 Ni (3 at 2.37, 3 at 2.54 and 1 at 2.62 Å), 3 Al at 2.95 Å and 3 Y at 3.22 Å", "Al": "8 Ni (2 at 2.29 and 6 at 2.46 Å) [cube]"}, "lowest_mixture_of_other_formulas": [{"formula": "YNi3Ga2", "space_group": "P-62m", "share_of_atoms": 0.75, "formation_energy_eV_per_atom": -0.566, "structure_is_by_analogy": true}, {"formula": "NiAl", "space_group": "Pm-3m", "share_of_atoms": 0.25, "formation_energy_eV_per_atom": -0.676, "structure_is_from": "the Materials Project"}], "energy_above_that_mixture_meV_per_atom": 88}, "structure": {"cell": {"a": 4.021, "c": 24.332}, "sites": [["Y", "3a", 0, 0, 0], ["Ni", "6c", 0, 0, 0.1338], ["Ni", "6c", 0, 0, 0.4058], ["Ga", "6c", 0, 0, 0.2417], ["Al", "3b", 0, 0, 0.5]], "relaxed_in": "r²SCAN", "before_relaxation": {"source": "a calculated one from the Alexandria database", "space_group": "R-3m", "cell": {"a": 4.074, "c": 24.355}, "sites": [["Y", "3a", 0, 0, 0], ["Ni", "6c", 0, 0, 0.1334], ["Ni", "6c", 0, 0, 0.4044], ["Ga", "6c", 0, 0, 0.2422], ["Al", "3b", 0, 0, 0.5]]}}, "notes_on_the_results": {"notes": ["The formation energy is relative to hcp Y (ferromagnetic in r²SCAN, unlike the real metal; the moments lower that metal by about 40 meV per Y atom), ferromagnetic fcc Ni, α-Ga and fcc Al.", "The YNi₃Ga₂ in the mixture lies 14 meV per atom below a measured form, which is in space group P6/mmm (COD 1523637).", "No lower state came from starting with parallel spins."]}, "run_times": {"relaxation_and_ground_state": ["The learned potential PET-OMat, first guess at the structure, which DFT may not use (8 atoms): 8 s on 4 vCPUs (Intel Xeon).", "r²SCAN single point, 5 runs (8 atoms): from 9 s (338 k-points, light settings) to 15 s (800 k-points) on 4 vCPUs (Intel Xeon), summing to 59 s.", "r²SCAN relaxation (8 atoms, 392 k-points, 5 steps): 9 s on 16 vCPUs (Intel Xeon).", "r²SCAN single point with band energies (8 atoms, 400 k-points, bands at 213 k-points): 11 s on 16 vCPUs (Intel Xeon).", "Together these used 9.8 vCPU-minutes."]}}